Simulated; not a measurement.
{"formula": "YMoN3", "space_group": "C2/c", "property": "large polarons", "method": {"name": "r²SCAN, by Fröhlich's model and Feynman's solution of it, from the band masses, the Born charges and the vibrations at Γ", "program": "dft", "known_error": "In our tests on six simple semiconductors and halides, the electrons' coupling lay within 20% of the value that follows from measurements in five (listed by Devreese, arXiv:cond-mat/0004497) and was half of it in CuCl (whose measured phonon we took from memory), and holes, edges of d or f bands and compounds of Pb, Bi or Po weren't tested."}, "notes": ["Masses are in electron masses, at the polar phonons' energy from each band edge, and α is the Fröhlich coupling. The model leaves out short-range forces, which can trap a carrier whatever its α.", "Here k is in the reciprocal vectors of the cell that is given.", "The remaining notes are on the crystal's structure and ground state.", "The gap in r²SCAN is typically 20 to 30% too narrow, by our tests."], "structure": {"cell": {"a": 10.925, "b": 9.395, "c": 6.199, "beta": 110.72}, "sites": [["Y", "4e", 0, 0.0871, 0.25], ["Y", "4e", 0, 0.698, 0.25], ["Mo", "8f", 0.2097, 0.4078, 0.2359], ["N", "8f", 0.1107, 0.1117, 0.6523], ["N", "8f", 0.1344, 0.2414, 0.1515], ["N", "8f", 0.1417, 0.495, 0.4532]], "relaxed_in": "r²SCAN", "starting_structure": "a calculated one from the Materials Project"}, "values": {"electron_frohlich_coupling": null, "electron_polaron_binding_meV": null, "electron_polaron_mass_m_e": null, "hole_frohlich_coupling": 1.4, "hole_polaron_binding_meV": 93, "hole_polaron_mass_m_e": 1.5, "mean_longitudinal_polar_phonon_meV": 66}, "ground_state": {"method": "r²SCAN", "program": "dft", "energy_above_hull_meV_per_atom": 0, "magnetic_order": "none"}, "notes_on_the_results": {"notes": ["ε∞ is 7.18 and ε₀ is 17.5, and 1/ε∞ − 1/ε₀, as a mean over directions, is 0.0819. The longitudinal polar modes that screen most lie between 25 and 116 meV. One mean stands for them only roughly.", "Electrons, at a point near k = (0.16, 0, −0.39): the conductivity mass is 1.5, and α uses ⟨√m⟩² = 1.4. Summed over the polar modes, α is 1.48, and with a mean phonon of 67 meV the length √(ħ/2mω) is 6.3 Å. The polaron is bound by 101 meV, and its mass is 2.1. With the band's anisotropy, the coupling adds to the polaron's mass, to first order, as α = 1.79 would in a round band. By direction and band, the masses run from about 0.80 to 7.8 or more, so one mass stands for them only roughly. The band is no ellipsoid, and by a rough estimate its warping could change the polaron's mass by over a fifth. None of these numbers for the electrons counts as a value, since in r²SCAN another valley at a point near k = (0, 0.59, 0), or a flat stretch of the band, lies within 0.05 eV of their edge, and the model leaves that out.", "Holes, at Γ: the conductivity mass is 1.1, and α uses ⟨√m⟩² = 1.2. Summed over the polar modes, α is 1.40, and with a mean phonon of 65 meV the length √(ħ/2mω) is 6.9 Å. The polaron is bound by 93.0 meV, and its mass is 1.5. With the band's anisotropy, the coupling adds to the polaron's mass, to first order, as α = 1.66 would in a round band. By direction and band, the masses run from about 0.48 to 2.6 or more, so one mass stands for them only roughly.", "Each band within 0.12 eV of an edge is calculated out to 0.4 Å⁻¹ from it, and interpolated smoothly between the calculated directions. The conductivity mass is from the carriers' mean squared speed in those bands, by Boltzmann's weights. Their kT is set to two fifths of the phonons' energy, so that a parabolic band's current would be carried at that energy.", "For the coupling and the range of masses, a band is taken as a parabola in each direction, which understates α and the polaron's mass where it flattens further out. Where it doesn't reach the phonons' energy, the parabola is fitted where it comes nearest to that, and is rough. In the coupling, a split-off band counts by its Boltzmann factor at 300 K, or is left out if it's over 0.04 eV away and flat in some direction. A polaron's mass is the conductivity mass times the factor that Feynman's whole solution gives for the ellipsoid that best fits its band."]}, "run_times": {"this_property": ["r²SCAN DFPT Γ-point phonons, permittivity and Born charges with their ground state (20 atoms, 48 k-points, 192-point k-mesh for the field's response in a reduced basis): 12 min on 16 vCPUs (AMD EPYC).", "r²SCAN single point with band energies, 2 runs (20 atoms, 36 k-points): 14 s (bands at 105 k-points) and 17 s (bands at 197 k-points) on 16 vCPUs (AMD EPYC).", "r²SCAN single point with band energies, 5 runs (20 atoms, 36 k-points): from 11 s (bands at 1 k-point) to 26 s (bands at 15 k-points) on 4 vCPUs, summing to 82 s.", "Together these used 3.5 vCPU-hours."]}}